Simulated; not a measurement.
{"film": "amorphous In–Ga–Zn oxide (In:Ga:Zn = 3:1:1)", "defect": "two H in an oxygen vacancy", "method": "Plane-wave PAW DFT in VASP 6.6.1, with the potentials In_d, Ga_d_GW, Zn, O and H, at 450 eV, in a periodic amorphous cell of about 72 metal atoms, made self-consistent at the one k-point (¼, ¼, ¼). Each run begins with a rough one in PBEsol, which in a charged cell gives a BRMIX warning, as it starts from neutral atoms. Every run is a single point at a structure that r²SCAN relaxed in our DFT code, in a cell that a learned potential had quenched. A defect's structure is a minimum from a search about one site. It needn't be the lowest there, nor its charge the stable one. The cell has one defect for about 100 O, and a uniform background cancels any charge. Its O are matched to the perfect film's by the least movement, which also names any vacant site, and a distance from the defect is from the nearest of that site and its H. r²SCAN and LAK are meta-GGAs, and HSE06 is a screened hybrid. A quadrupole coupling, as NMR sees it, is C_Q = eQV_zz/h, where V_zz is the largest principal value in size of the electric field gradient at the nucleus, with the atoms at rest and no spin. η is that tensor's asymmetry, from 0 to 1, and near 1 the sign of C_Q means little. Q is 2.85783 for ²H, −25.58 for ¹⁷O, 772 for ¹¹⁵In, 107 for ⁷¹Ga and 122 for ⁶⁷Zn, in mb (Pyykkö, Mol. Phys. 116, 1328, 2018), the last good to 8%. The cores are frozen, so their polarisation is left out. The atoms described are any H, any hydroxyl's O, the nearest metal to any H on metal and, where electrons are trapped, the nearby metal or pair of metals whose spheres gain most s electrons in r²SCAN. Beside an H, those must also match the metals that hold the electrons in our DFT code. If that leaves no O or no metal, the most changed one is added, which is that within 4 Å whose 1s level the defect moves most, up or down. In, Ga and Zn count as bonded to O within 2.65, 2.35 and 2.5 Å, and to H within 2.45, 2.2 and 2.25, and H to O within 1.3.", "film's_making": "The film is modelled by 8 cubic, periodic and stoichiometric cells of 168 atoms, with no surface and no hydrogen of their own. A learned potential cooled each from a melt, at 10 K/ps from 1,900 to 700 K, at no pressure. r²SCAN relaxed the cells to zero pressure, though a cube keeps a shear stress of about 1 GPa, and aged them: it put a vacancy (neutral, and +2) or a proton at each O, or a hydride beside each metal atom, relaxed, undid that and relaxed again, and kept any form that was over 0.04 eV lower with no O–O or metal–metal bond. A wider search can still find lower ones. A sputtered or ALD film isn't made so, and its structure may differ.", "known_errors": "Against PySCF's r²SCAN with all electrons in 11 small molecules, the gradients at In, Ga and Zn were on average 10 to 12% too small with the usual potentials, and 2 to 4% with semicore ones, which free the next s and p shells. With either they were about 4% too small at O, and 3% too large at H. In four cells of amorphous InGaZnO₄, semicore potentials raised In's by 10%, Ga's by 9% and Zn's by 4%. No value here is corrected for that. In five defects' cells with the usual potentials, a cutoff of 600 eV or four k-points moved an element's in r²SCAN by under 1% on average. No larger cell was tried, and no second code has repeated a film.", "lab_check": "Against seven measured couplings of Zn, Ga and O in crystalline oxides and hydroxides, r²SCAN's median miss was 20%, which misses our bar of 15%, LAK's 20% and HSE06's 18%. r²SCAN's were 20 to 26% too small at three Ga, 43% at the one Zn, and up to 17% too large at three O. With semicore potentials, which we tried afterwards, its median miss was 18%. We found none at In or H, or in a film.", "series": "Quadrupole couplings: pairs of H in oxygen vacancies in amorphous In–Ga–Zn oxide (In:Ga:Zn = 3:1:1)", "cell": {"name": "cell 1, site 124", "atoms_with_no_defect": "In42 Ga14 Zn14 O98", "side_Å": 13.01, "film's_density_g/cm³": 6.27}, "charge": "0", "hydrogen_is": "two H on metals", "metals_about_the_vacant_site_in_the_perfect_film": "In3", "atoms_within_4_Å_of_the_defect_or_described_below,_by_their_numbers_in_this_cell,_xyz_in_Å": "the vacant site: 0.24 0.93 -1.11; H 167: 0.00 0.00 0.00; H 168: 0.15 1.52 -1.73; Zn 59: -0.95 -1.28 -0.54; In 7: 1.62 0.25 0.84; In 25: 1.63 0.74 -2.53; In 21: -1.61 1.28 -2.33; O 105: 1.61 2.29 0.69; O 156: 0.40 0.18 2.70; O 70: 0.04 -1.92 -2.02; O 159: -0.94 -2.46 1.02; O 78: 2.91 -0.03 -0.96; O 76: -2.51 -0.45 -1.42; O 162: 2.90 2.48 -2.28; O 146: -1.18 -0.19 -3.80; O 158: -1.65 2.78 -3.79; O 121: 1.49 1.80 -4.44; O 119: -2.69 -0.03 1.52; O 165: 2.11 -1.85 1.35; In 28: -1.34 -1.12 2.64; O 141: -1.22 3.08 0.79; In 24: 2.56 3.66 -0.49; O 113: -3.27 2.42 -1.55; O 106: 1.80 -0.85 -3.83; In 35: -0.11 3.17 -5.10; In 22: -3.02 2.08 0.86; Ga 45: 0.07 -1.69 -3.89; Zn 61: -3.78 -1.02 -0.07", "nuclei": [{"nucleus": "²H of atom 167", "is": "an H on metal", "neighbours_(and_how_many_O_each_metal_has)": "Zn at 1.68 Å (3 O), In at 1.84 Å (5 O); nearest O at 2.73 and 2.78 Å", "C_Q_MHz": {"r²SCAN": 0.072, "LAK": 0.074, "HSE06": 0.074}, "η": {"r²SCAN": 0.18, "LAK": 0.18, "HSE06": 0.18}}, {"nucleus": "²H of atom 168", "is": "an H on metal", "neighbours_(and_how_many_O_each_metal_has)": "In at 1.85 Å (4 O), In at 1.87 Å (4 O); nearest O at 2.94 and 2.96 Å", "C_Q_MHz": {"r²SCAN": 0.061, "LAK": 0.064, "HSE06": 0.063}, "η": {"r²SCAN": 0.31, "LAK": 0.3, "HSE06": 0.32}}, {"nucleus": "¹⁷O of atom 78", "is": "the most changed O within 4 Å", "neighbours_(and_how_many_O_each_metal_has)": "In at 2.15 Å (5 O), In at 2.17 Å (4 O), In at 2.24 Å (5 O), In at 2.43 Å (7 O)", "from_the_defect_Å": 2.84, "in_the_perfect_film": "In at 2.11 Å (5 O), In at 2.18 Å (5 O), In at 2.24 Å (6 O), In at 2.36 Å (7 O)", "moved_from_there_Å": 0.1, "in_the_perfect_film_in_r²SCAN": {"C_Q_MHz": 2.9, "η": 0.54}, "C_Q_MHz": {"r²SCAN": 3.17, "LAK": 2.92, "HSE06": 3.4}, "η": {"r²SCAN": 0.89, "LAK": 0.9, "HSE06": 0.87}}, {"nucleus": "⁶⁷Zn of atom 59", "is": "the nearest metal to an H on metal", "neighbours": "O at 1.88, 1.96 and 1.97 Å; H at 1.68 Å; nearest metal Zn at 2.88 Å", "from_the_defect_Å": 1.68, "in_the_perfect_film": "O at 1.88, 1.93, 1.99 and 2.09 Å; nearest metal Zn at 2.74 Å", "moved_from_there_Å": 0.87, "in_the_perfect_film_in_r²SCAN": {"C_Q_MHz": 21.2, "η": 0.18}, "C_Q_MHz": {"r²SCAN": 15.8, "LAK": 15.7, "HSE06": 16.1}, "η": {"r²SCAN": 0.59, "LAK": 0.61, "HSE06": 0.6}}, {"nucleus": "¹¹⁵In of atom 25", "is": "the nearest metal to an H on metal", "neighbours": "O at 2.07, 2.16, 2.17 and 2.19 Å; H at 1.85 Å; nearest metal In at 3.13 Å", "from_the_defect_Å": 1.85, "in_the_perfect_film": "O at 2.06, 2.07, 2.18, 2.18 and 2.18 Å; nearest metal In at 3.11 Å", "moved_from_there_Å": 0.08, "in_the_perfect_film_in_r²SCAN": {"C_Q_MHz": -211, "η": 0.62}, "C_Q_MHz": {"r²SCAN": 174, "LAK": 172, "HSE06": 182}, "η": {"r²SCAN": 0.88, "LAK": 0.89, "HSE06": 0.86}}], "other_atoms_within_4_Å": {"columns": "the atom (and its neighbours), its distance from the defect in Å, C_Q in MHz in the perfect film in r²SCAN, the same here in r²SCAN, LAK and HSE06, and η here in r²SCAN", "rows": ["In 7 (5 O and 1 H, was 6 O) 1.84 216 126 127 130 0.69", "In 21 (4 O and 1 H, was 5 O) 1.87 -103 188 185 204 0.30", "O 105 (In3) 2.64 4.04 5.15 4.69 5.43 0.33", "O 156 (In4) 2.73 -2.41 -2.15 -2.04 -2.29 0.79", "O 70 (InGaZn) 2.78 3.02 4.67 4.33 4.93 0.32", "O 159 (In3Zn) 2.82 2.67 2.41 2.24 2.55 0.25", "O 76 (InZn3) 2.92 -3.46 3.82 3.63 3.96 0.82", "O 162 (In4) 2.96 -2.41 -2.17 -2.16 -2.21 0.53", "O 146 (InGaZn2) 2.99 -3.01 -3.28 -3.18 -3.43 0.41", "O 158 (In3) 3.01 5.07 4.80 4.28 5.15 0.60", "O 121 (In4) 3.03 1.11 -0.91 -0.90 -0.96 0.80", "O 119 (In3Zn) 3.09 2.07 1.91 1.82 -2.04 0.91", "O 165 (In4) 3.12 3.44 3.87 3.63 4.08 0.59", "In 28 (6 O) 3.16 64 70 68 73 0.40", "O 141 (In2Zn) 3.22 -4.99 -4.71 -4.33 -5.05 0.75", "In 24 (5 O) 3.46 -322 -309 -306 -331 0.78", "O 113 (In4) 3.54 -2.73 -2.42 -2.33 -2.51 0.93", "O 106 (In2GaZn) 3.57 2.91 3.07 2.92 3.12 0.51", "In 35 (5 O) 3.76 113 100 99 106 0.86", "In 22 (6 O) 3.77 -301 -331 -329 -352 0.12", "Ga 45 (5 O) 3.82 16.1 17.3 17.5 18.0 0.23", "Zn 61 (5 O) 3.92 27.4 26.5 27.2 26.7 0.69"]}, "run_times": ["r²SCAN ground state, with core levels and field gradients, in VASP, 2 runs (168 to 169 atoms): 529 to 839 s each on 16 vCPUs (AMD EPYC, Intel Xeon).", "LAK ground state, with core levels and field gradients, in VASP (169 atoms): 718 s on 16 vCPUs (Intel Xeon).", "HSE06 ground state, with core levels and field gradients, in VASP (169 atoms): 3,165 s on 16 vCPUs (AMD EPYC)."]}